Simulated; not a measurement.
{"formula": "Ba6Rh5O15", "space_group": "R32", "property": "refractive index and optical absorption", "method": {"name": "r²SCAN by independent particles, moved to HSE06's gap, without excitons, local fields, phonons or spin–orbit coupling", "program": "dft", "known_error": "We have no test on magnets, and in our tests on 54 other crystals with direct gaps over 1.2 eV, it missed the refractive index measured below the gap by 3% on average."}, "notes": ["The onsets share the error of HSE06's gap. In our one test on a magnet of a 4d or 5d metal HSE06's gap was about 2 eV wider than the measured one, and in 44 magnetic insulators of 3d metals it missed by 0.7 eV on average.", "The remaining notes are on the crystal's structure and ground state.", "r²SCAN can choose the wrong magnetic order, or give one to a crystal that really has none."], "caution": "Some of these results are doubtful; see the notes after them.", "values": {"refractive_index_at_long_wavelengths": 2.6, "electronic_permittivity": 7.08, "refractive_index_at_589_nm": 2.14, "refractive_index_at_589_nm_by_polarisation": {"across c": 2.13, "along c": 2.16}, "birefringence_at_long_wavelengths": 1.186, "birefringence_at_589_nm": 0.094, "abbe_number": null, "onset_of_direct_absorption_at_1_per_μm_eV": 1.64, "onset_above_band_gap_eV": 0.08, "onset_of_direct_absorption_at_10_per_μm_eV": 1.92, "direct_absorption_at_589_nm_per_μm": null, "efficiency_of_an_ideal_solar_cell_0.5_μm_thick_by_direct_absorption_percent": 27.8}, "structure": {"cell": {"a": 10.118, "c": 13.233}, "sites": [["Ba", "9d", 0.6443, 0, 0], ["Ba", "9e", 0.3262, 0, 0.5], ["Rh", "3a", 0, 0, 0], ["Rh", "6c", 0, 0, 0.2116], ["Rh", "6c", 0, 0, 0.4057], ["O", "9e", 0.8416, 0, 0.5], ["O", "18f", 0.0124, 0.1643, 0.6876], ["O", "18f", 0.0268, 0.8697, 0.1109]], "relaxed_in": "r²SCAN", "starting_structure": "a guess, made by putting other elements into another crystal's structure, and relaxing or resizing it with learned potentials"}, "ground_state": {"method": "r²SCAN", "program": "dft", "energy_above_hull_meV_per_atom": 0, "magnetic_order": "antiferromagnetic"}, "notes_on_the_results": {"notes": ["Every transition is moved up by 1.23 eV, which makes the least direct gap 1.56 eV, as in HSE06. That is also its band gap.", "The transition across r²SCAN's least direct gap is forbidden or nearly so: its Kane energy 2|p|²/m is under 0.01 eV. No transition at that point up to 3.0 eV higher has a mean Kane energy of 1 eV.", "The polarisations' onsets lie close together: their spread, from where one reaches 1 per μm to where all do, is 0.08 eV.", "Up to 9 eV, the mean ε₂, smoothed by 0.1 eV, has peaks of 20 at 2.0 eV, 3.2 at 4.1 eV and 9.3 at 6.1 eV.", "Light of 589 nm lies above the direct gap, so the index there is the real part of a complex one, which we haven't tested and which can change fast with the wavelength. The mean index doesn't rise from 656 nm to 486, where it is 3.96 and 1.60, so it has no Abbe number.", "The mean indices, the absorption, its onsets and the efficiency are from n and k averaged over the three principal polarisations, whose permittivities are the eigenvalues of the complex tensor. The electronic permittivity is the mean of those eigenvalues in the static limit, and so needn't be the mean index squared. At 589 nm the three polarisations have indices of 2.09, 2.16 and 2.18, and coefficients 4πk/λ of 2.9, 188 and 1.6 per μm. The calculated state has less symmetry than the space group, so the principal polarisations aren't those that the space group singles out, and this spectrum is that of one domain. A figure across c is from ε averaged over that plane. Where the polarisations differ much, a real film or powder can be far from their mean, depending on its grains' size and orientation. For the second polarisation, ε₁ is negative, and a flat face would reflect 90% of the light, so the coefficient says how fast light dies away inside the crystal, and not how much of a beam is absorbed. No mean absorption is given at that wavelength, since at least one polarisation both absorbs and has a negative ε₁, with a reflectance of over 90%, so its coefficient is no fair measure of its absorption. Strong transitions at lower photon energies push at least one polarisation's ε₁ near or below zero there. Local fields and those transitions' lifetimes would move and weaken that resonance, so the values at this wavelength are only rough.", "Sunlight (AM1.5G) offers 27.0 mA/cm² above the band gap of 1.56 eV, of which a film 500 nm thick on a mirror, with no reflection at its front, absorbs 24.1. With only the radiative loss of a perfect absorber with that gap, a film's efficiency would be 27.8%. That is as uncertain as the absorption near the edge.", "Part of the solar current comes from photon energies at which a polarisation has a negative ε₁, and a flat face would reflect over 90% of its light. Leaving those k out would lower the efficiency from 27.8 to 25.0%.", "The shift exceeds the gap that it corrects, so the strength of the absorption near the edge is uncertain. Where that absorption is strong, the index is uncertain too, even at long wavelengths. In a magnet one shift for all transitions is crude, and those within an ion's own shell, which colour many such crystals, are missing. Its magnetic order, with its orbitals, has less symmetry than the given structure, and so adds to any difference between polarisations. Domains, or warmth, would average that part out.", "The order of its spins splits polarisations that the given structure makes alike, so the spread of the onsets is unsure, and the birefringence may owe something to that order.", "HSE06 can hold up moments and open a false gap in a compound of a 4d or 5d metal that is really a metal, as many ruthenates and molybdates are.", "The remaining notes are on the crystal's structure and ground state.", "In its magnetic order, a distortion shifts atoms by up to 0.05 Å, which is averaged out in the structure that is given.", "Without a U, the gap in r²SCAN of a compound with moments on an open d shell can be several times too narrow.", "The ground state leaves out spin–orbit coupling, which is strong on Rh, and can change or remove the moments, and with them the order and any gap."]}, "run_times": {"this_property": ["HSE06 single point with band energies (52 atoms, 8 k-points, bands at 3 k-points, spin-polarised): 2.6 min on 32 vCPUs (AMD EPYC).", "r²SCAN single point with independent-particle optics (52 atoms, 50 k-points, 508 bands, k·p interpolation between the k-points, spin-polarised): 7.0 min on 16 vCPUs (AMD EPYC).", "r²SCAN single point with independent-particle optics (52 atoms, 50 k-points, 1 k-point for the optics, 170 empty bands, spin-polarised): 4.2 min on 16 vCPUs (AMD EPYC).", "Together these used 4.4 vCPU-hours."]}}